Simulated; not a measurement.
{"formula": "LiBC", "space_group": "P6_3/mmc", "property": "spin–orbit splittings at the band edges", "method": {"name": "r²SCAN with spin–orbit coupling", "program": "dft", "known_error": "In our tests on 11 semiconductors with no atom heavier than tellurium, r²SCAN's split-off energies were typically 5% under the measured ones (in Carrier and Wei, arXiv:cond-mat/0403409), while its gaps are usually too narrow, and its spin splittings have had only one test against measurement (Sakano et al., arXiv:1205.3005)."}, "notes": ["The bands, and so the gap, were made self-consistent with spin–orbit coupling, with no atom moved.", "The crystal has an inversion, which with time reversal keeps every level twofold, so no band's spins are split."], "values": {"r²SCAN_gap_without_the_coupling_eV": 1.09, "r²SCAN_gap_with_the_coupling_eV": 1.09, "valence_top_at": "Γ", "conduction_bottom_at": "H", "valence_spin_splitting_meV": 0, "valence_spin_splitting_coefficient_α_eV_Å": 0, "conduction_spin_splitting_meV": 0, "conduction_spin_splitting_coefficient_α_eV_Å": 0}, "structure": {"cell": {"a": 2.74, "c": 7.003}, "sites": [["Li", "2a", 0, 0, 0], ["B", "2c", "1/3", "2/3", 0.25], ["C", "2d", "1/3", "2/3", 0.75]], "relaxed_in": "r²SCAN", "starting_structure": "a calculated one from the Materials Project"}, "ground_state": {"method": "r²SCAN", "program": "dft", "energy_above_hull_meV_per_atom": 0, "magnetic_order": "none"}, "notes_on_the_results": {"notes": ["Without the coupling, neither edge is a threefold level that lies clear of the other bands, so no split-off energy is given.", "The remaining notes are on the crystal's structure and ground state.", "At its size, the gap in r²SCAN is typically 20 to 40% too narrow, by our tests, and can be under half the real one."]}, "run_times": {"this_property": ["r²SCAN+SOC single point with band energies (6 atoms, 324 k-points, with a search for the band edges over many further k-points): 7 s on 4 vCPUs (AMD EPYC)."]}}